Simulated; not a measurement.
{"formula": "NaRuCl6", "space_group": "R-3m", "property": "orbital make-up of the electronic states", "method": {"name": "r²SCAN+rVV10, with Löwdin's projections of the states", "program": "our DFT code", "known_error": "In our tests on 61 crystals, our DFT code and VASP agreed within 0.05 eV on a centre and 1 point on a share nine times in ten, but another choice of orbitals often changes a share by 10 to 60% of itself, and typically moves a centre by 0.1 eV, or by 0.3 for an early metal's d and 0.7 for a metal's p."}, "notes": ["Our DFT code projects the states on free atoms' orbitals, made orthogonal by Löwdin's method, and our own script averages over energy, so counts and shares are approximate.", "A shell's centre is the mean energy of the middle 80% of its filled states, over all its element's atoms, and its marks are the means around their 10% and 90% points. Its count includes its share of the bonds, so a formally empty shell has one too.", "Energies are from the valence-band top, and states are counted down to −12 eV, or −17 for Cl 3p. A shell may have gaps between its marks, so its centre is a mean and needn't be a level. Weight in a distant band can pull a mark far out, and the centre too.", "The shares of the highest filled and the lowest empty state are means over any states that are degenerate with them. Those within 0.3 eV can differ, since a flatter band nearby can outweigh that state.", "The rest of the states lies in shells that aren't named, such as most elements' outer s, or in no orbital, as between the atoms. Most metals' empty p shells aren't projected on, so their neighbours' counts and shares take in part of that weight.", "The remaining notes are on the crystal's structure and ground state.", "Without a U, the gap in r²SCAN+rVV10 of a compound with moments on an open d shell can be several times too narrow.", "r²SCAN+rVV10 can choose the wrong magnetic order, or give one to a crystal that really has none."], "caution": "The crystal's structure or ground state is in some doubt; see the notes after the results.", "values": {"filled_shells": {"Ru 4d": {"electrons_per_atom": 6.0, "centre_eV": -3.78, "lower_mark_eV": -4.8, "upper_mark_eV": -0.8}, "Cl 3p": {"electrons_per_atom": 5.3, "centre_eV": -1.68, "lower_mark_eV": -4.1, "upper_mark_eV": -0.4}}, "shares_within_0.3_eV_of_the_valence_band_top_percent": {"Cl 3p": 99, "Ru 4d": 1}, "shares_within_0.3_eV_of_the_conduction_band_bottom_percent": {"Ru 4d": 61, "Cl 3p": 37, "the rest": 2}, "shares_of_the_highest_filled_state_percent": {"Cl 3p": 100}, "shares_of_the_lowest_empty_state_percent": {"Ru 4d": 65, "Cl 3p": 31, "the rest": 4}}, "structure": {"cell": {"a": 10.382, "c": 7.158}, "sites": [["Na", "3a", 0, 0, 0], ["Ru", "3b", 0, 0, 0.5], ["Cl", "18h", 0.1041, 0.8959, 0.6869]], "relaxed_in": "r²SCAN+rVV10", "starting_structure": "a calculated one, made by putting other elements into a structure from the Materials Project or the Crystallography Open Database and relaxing it with the learned potential PET-OMat"}, "ground_state": {"method": "r²SCAN+rVV10", "program": "our DFT code", "energy_above_hull_meV_per_atom": 58, "magnetic_order": "antiferromagnetic"}, "notes_on_the_results": {"notes": ["The remaining notes are on the crystal's structure and ground state.", "The ground state leaves out spin–orbit coupling, which is strong on Ru, and can change or remove the moments, and with them the order and any gap."]}, "run_times": {"this_property": ["Our DFT code, r²SCAN+rVV10 single point with density of states (16 atoms, 4×4×4 k-mesh, 8×8×8 k-mesh for the density of states, spin-polarised): 20 s on 16 vCPUs (AMD EPYC)."]}}